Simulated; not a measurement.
{"formula": "Hf2Rh5Sb", "space_group": "Pbam", "property": "relaxed structure and formation energy", "method": {"name": "r²SCAN", "program": "dft", "known_error": "On alloys and other crystals with few anions or none in our tests, it missed measured formation enthalpies by 0.05 eV per atom and volumes by 1.5% on average. Its competing phases and elements may have used any of our builds. Put on one zero, their energies agreed within 0.13 meV per atom in nine of ten, but about one magnetic run in fifty ended in another state."}, "notes": ["A learned potential took the relaxation's first steps, and DFT finished it. No distortion of lower symmetry was looked for, except any that an order of spins or orbitals brings, so the crystal may be unstable against one.", "The values with spin–orbit coupling rest on a further run, with no atom moved. All the others leave it out.", "The hull is built from a list of measured and predicted phases of these elements, in the same method. Most of those were relaxed by a learned potential and then loosely by DFT, which in a few left the potential's cell as it was.", "In our tests the cohesive energies of 22 transition metals missed by 0.4 eV per atom on average, and a compound carries its elements' errors in proportion.", "A label such as Rh1 counts that element's sites, in the structure's order.", "The formation energy is relative to hcp Hf, fcc Rh and rhombohedral Sb.", "Our list of phases has no other structure of this formula, so none was compared."], "caution": "Some of these results are doubtful; see the notes after them.", "structure": {"cell": {"a": 5.611, "b": 10.966, "c": 4.116}, "sites": [["Hf", "4g", 0.1741, 0.1442, 0], ["Rh", "2b", 0, 0, 0.5], ["Rh", "4g", 0.1974, 0.3887, 0], ["Rh", "4h", 0.0663, 0.7458, 0.5], ["Sb", "2d", 0, 0.5, 0.5]], "relaxed_in": "r²SCAN", "before_relaxation": {"source": "a calculated one from the Alexandria database", "space_group": "Pbam", "cell": {"a": 5.652, "b": 11.037, "c": 4.148}, "sites": [["Hf", "4g", 0.1736, 0.1444, 0], ["Rh", "2b", 0, 0, 0.5], ["Rh", "4g", 0.1977, 0.3887, 0], ["Rh", "4h", 0.0665, 0.7456, 0.5], ["Sb", "2d", 0, 0.5, 0.5]]}}, "values": {"formation_energy_eV_per_atom": -0.921, "energy_above_hull_meV_per_atom": 0, "cohesive_energy_eV_per_atom": 6.23, "band_gap_eV": 0.0, "states_at_fermi_level_per_eV_per_atom": 0.06, "unenhanced_sommerfeld_coefficient_mJ_per_K2_per_mol_of_atoms": 0.15, "density_g_per_cm3": 13.02, "volume_Å3_per_atom": 15.83, "magnetic_order": "none", "formation_energy_with_spin_orbit_eV_per_atom": -0.919, "band_gap_with_spin_orbit_eV": 0.0, "states_at_fermi_level_with_spin_orbit_per_eV_per_atom": 0.06, "dimensions_of_bonding": 3, "is_polar": false, "nearest_neighbours_Å": {"Rh–Sb": 2.64, "Hf–Rh": 2.68}, "neighbours": {"Hf": "10 Rh at 2.68 to 2.96 Å and 2 Sb at 3.18 Å", "Rh1": "4 Hf at 2.77 Å, 2 Sb at 2.81 Å and 6 Rh (2 at 2.81 and 4 at 2.93 Å) [cuboctahedron]", "Rh2": "2 Sb at 2.64 Å, 4 Hf at 2.68 to 2.96 Å and 6 Rh (2 at 2.91 and 4 at 2.93 Å)", "Rh3": "1 Sb at 2.72 Å, 4 Hf (2 at 2.74 and 2 at 2.76 Å) and 7 Rh (3 at 2.81, 2 at 2.91 and 2 at 2.93 Å) [cuboctahedron]", "Sb": "8 Rh (4 at 2.64, 2 at 2.72 and 2 at 2.81 Å) and 4 Hf at 3.18 Å [cuboctahedron]"}, "shortest_distances_of_other_pairs_Å": {"Hf–Hf": 3.64}, "lowest_mixture_of_other_formulas": [{"formula": "HfRh3", "space_group": "Pm-3m", "share_of_atoms": 0.667, "formation_energy_eV_per_atom": -0.779, "structure_is_from": "the Materials Project"}, {"formula": "HfRhSb", "space_group": "F-43m", "share_of_atoms": 0.25, "formation_energy_eV_per_atom": -1.057}, {"formula": "RhSb", "space_group": "Pnma", "share_of_atoms": 0.083, "formation_energy_eV_per_atom": -0.524, "structure_is_from": "the Materials Project"}], "energy_above_that_mixture_meV_per_atom": -94}, "notes_on_the_results": {"notes": ["The states at the Fermi level are averaged over about 0.1 eV. Its bands overlap so little that this average may be what gives it most of them, so they and the Sommerfeld coefficient are only rough.", "The relaxed crystal is itself among the listed phases, one from Alexandria.", "No lower state came from starting with parallel spins.", "It has no gap, as the valence and conduction bands overlap, by at least 0.19 eV.", "With spin–orbit coupling it has no gap, as the valence and conduction bands overlap by at least 0.18 eV. Without it there is none, as they overlap by at least 0.19 eV. The two overlaps come from different k-points, so a change in them needn't all be the coupling's.", "Its bands, in r²SCAN, touch or overlap only slightly, and that functional can close a real gap."]}, "run_times": {"relaxation_and_ground_state": ["The learned potential PET-MAD, first guess at the structure, which DFT may not use (16 atoms): 11 s on 4 vCPUs (Intel Xeon).", "r²SCAN single point, 3 runs (16 atoms): from 21 s (140 k-points, light settings) to 45 s (192 k-points) on 4 vCPUs (Intel Xeon), summing to 92 s.", "r²SCAN single point, 3 runs (16 atoms): from 15 s (140 k-points, spin-polarised, light settings) to 30 s (378 k-points) on 16 vCPUs (Intel Xeon), summing to 66 s.", "r²SCAN relaxation (16 atoms, 80 k-points, 5 steps): 29 s on 16 vCPUs (Intel Xeon).", "r²SCAN single point with band energies, 2 runs (16 atoms, 180 k-points): 39 s (bands at 158 k-points) and 60 s (bands at 516 k-points) on 16 vCPUs (Intel Xeon).", "r²SCAN single point with band energies, 2 runs (16 atoms, 180 k-points): 39 s (bands at 16 k-points) and 40 s (bands at 14 k-points) on 4 vCPUs (Intel Xeon).", "r²SCAN single point with density of states (16 atoms, 105 k-points, 840-point k-mesh for the density of states): 44 s on 16 vCPUs (Intel Xeon).", "r²SCAN+SOC single point with density of states (16 atoms, 105 k-points, 840-point k-mesh for the density of states): 30 min on 16 vCPUs (Intel Xeon).", "r²SCAN+SOC single point with band energies (16 atoms, 105 k-points, bands at 15 k-points): 63 s on 16 vCPUs (Intel Xeon).", "Together these used 9.5 vCPU-hours."]}}